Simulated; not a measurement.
{"formula": "NaCuZrS3", "space_group": "Cmcm", "property": "point defect", "of": {"defect": "S vacancy", "site": ["S", "8f", 0, 0.3693, 0.5604]}, "method": {"name": "HSE06 supercell at one k-point, with the atoms held where r²SCAN left them after a search in PBEsol, and corrected for its size", "program": "VASP 6.6.1, with our DFT code for the band gap and the permittivities, and pydefect 0.10.1 for the correction", "known_error": "Seven anion vacancies' levels were 0.5 eV from measured ones on average."}, "notes": ["The remaining notes are on the crystal's structure and ground state.", "r²SCAN puts Cu's and Ag's filled d levels too high, so such a compound's gap is typically 0.6 to 1.1 eV too narrow, and can close."], "caution": "Some of these results are doubtful; see the notes after them.", "values": {"host_band_gap_eV": 1.4, "stable_charges": null, "transition_levels": [{"charges": "+2/0", "above_valence_band_eV": null, "below_conduction_band_eV": null}]}, "structure": {"cell": {"a": 3.704, "b": 12.969, "c": 9.782}, "sites": [["Na", "4c", 0, 0.2501, 0.25], ["Cu", "4c", 0, 0.5302, 0.25], ["Zr", "4a", 0, 0, 0], ["S", "4c", 0, 0.9229, 0.25], ["S", "8f", 0, 0.3693, 0.5604]], "relaxed_in": "r²SCAN", "starting_structure": "a calculated one from the Materials Project"}, "ground_state": {"method": "r²SCAN", "program": "our DFT code", "energy_above_hull_meV_per_atom": 0, "magnetic_order": "none"}, "notes_on_the_results": {"notes": ["Charges from +2 to 0 were calculated, in a supercell of 60 atoms whose images lie 9.8 Å apart. There, at one mean-value k-point, away from Γ, VASP relaxed seven defect structures with PBEsol, and then, with r²SCAN, the best at each charge that the defect held. A relaxation stops, often at its first step in the second functional, once it is predicted to gain under 4 meV more in the first or 8 meV in the second, and that gain is counted. One that runs out of steps may have up to 50 meV left. The size correction (after Kumagai and Oba) uses a static permittivity of 10 to 69 by axis. Of two sites it is on the one that is lowest at a charge of +2, by 0.42 eV in PBEsol. Its other charges were started only there, and on another site its levels may differ.", "VASP then ran HSE06 on four of the defect's structures and on the perfect cell, with the atoms held. Those are the states that were stable in r²SCAN or might become so, and the hybrid hasn't tested any other charge. The valence-band top is the perfect cell's highest level, moved by r²SCAN's step from its k-point to the true top, and the gap of 1.4 eV is HSE06's by our DFT code.", "As the Fermi level rises through the gap, the defect's charge seems to go from +2 to 0. (+2/0) isn't settled: at a charge of +1, the study in r²SCAN, with self-interaction taken out, traps its electron, and the hybrid binds it less than that study does, and by under 0.6 eV if at all, on a structure from that study. Whatever that state's energy, the charges +2 and 0 cross 1.20 eV above the valence-band top and 0.20 eV below the conduction-band bottom. The charge of 0 may not be stable at all, since the state at a charge of +1 may lie lower. No negative state was found to be stable in the gap.", "Counting from the valence-band top, the study from r²SCAN's energies, in the same gap, has (+2/+1) at 1.04 eV; (+1/0) at 1.23 eV. That study's energy at a charge of +1 isn't plain r²SCAN's, whose self-interaction tends to spread a carrier. The trapped electron's energy is taken from its orbital, as calculated in the same structure without that carrier. Not all of that study's levels are settled.", "At a charge of +2, its nearest Cu (at first 2.27 Å away) moves about 0.5 Å outwards, and its 2 nearest Zr (at first 2.58 Å away) move about 0.4 Å outwards. At a charge of 0, its nearest Cu (at first 2.27 Å away) moves about 0.4 Å inwards, and its 2 nearest Zr (at first 2.58 Å away) move about 0.05 Å outwards.", "With self-interaction taken out, the study in r²SCAN traps an electron 0.37 eV from the conduction-band bottom, at a charge of +1. Methods can differ by half an eV or more on such a carrier, even on one structure.", "No run was made at a negative charge, since the search stops where PBEsol shows no level of the defect's own for more electrons, so such a state isn't ruled out.", "These further numbers aren't settled. A state at a charge of +1 isn't counted, since a carrier is bound less than in r²SCAN with its self-interaction taken out. If it is counted, then by HSE06's own states, at +2, +1 and 0, the metastable (+2/+1) lies 0.16 eV below the conduction-band bottom. At a charge of +1 another structure lies 0.03 eV lower, but there a carrier has a wide orbital, which in so small a cell gains too much by exchange with itself."]}, "run_times": {"this_property": ["Our DFT code, r²SCAN single point (12 atoms, 48 k-points): 5 s on 4 vCPUs (AMD EPYC).", "Our DFT code, HSE06 single point with band energies (12 atoms, 96 k-points, bands at 1 k-point): 95 s on 16 vCPUs (AMD EPYC).", "Our DFT code, r²SCAN single point with band energies (12 atoms, 96 k-points, bands at 4 k-points): 12 s on 4 vCPUs (AMD EPYC).", "Our DFT code, r²SCAN DFPT Γ-point phonons, permittivity and Born charges with their ground state (12 atoms, 120 k-points, 675-point k-mesh for the density and further k-points of its own for the field's response): 2.2 min on 16 vCPUs (AMD EPYC).", "pydefect, finite-size charge corrections, 13 runs: 2 to 12 s each on 4 vCPUs, summing to 47 s.", "Its runs, timed or not, include those on the perfect crystal, and the semilocal search for the defect's structures."]}}